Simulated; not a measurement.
{"formula": "SrYIO6", "space_group": "P-31c", "property": "effective masses", "method": {"name": "r²SCAN without spin–orbit coupling or phonons, as the bare bands' conductivity masses, averaged over each edge's carriers at 300 K", "program": "The DFT code and BoltzTraP2 26.3.1", "known_error": "We have no test on bands as narrow as its holes', whose masses depend strongly on the functional, and whose real carriers often hop as small polarons, while in our tests the electrons' masses of 12 semiconductors were 8% off HSE06's."}, "notes": ["A carrier's mass is the harmonic mean over directions.", "The distance to the next band is the least at one k-point, among the states within 0.1 eV of the edge.", "The remaining notes are on the crystal's structure and ground state.", "The gap in r²SCAN is typically 20 to 30% too narrow, by our tests."], "structure": {"cell": {"a": 5.61, "c": 10.104}, "sites": [["Sr", "2b", 0, 0, 0], ["Y", "2c", "1/3", "2/3", 0.25], ["I", "2d", "2/3", "1/3", 0.25], ["O", "12i", 0.0503, 0.3965, 0.6443]], "relaxed_in": "r²SCAN", "starting_structure": "a calculated one from the Alexandria database"}, "values": {"electron_mass_mₑ": 0.75, "electron_masses_by_direction_mₑ": {"in the ab plane": 0.68, "along c": 0.93}, "electron_density_of_states_mass_mₑ": 0.72, "effective_density_of_conduction_states_at_300_K_per_cm3": 1.5e+19, "conduction_bottom_at": "Γ", "distance_to_the_next_conduction_band_eV": 0.36, "hole_mass_mₑ": 6.5, "hole_masses_by_direction_mₑ": {"in the ab plane": 5.3, "along c": 11}, "hole_density_of_states_mass_mₑ": 10, "effective_density_of_valence_states_at_300_K_per_cm3": 8.2e+20, "valence_top_at": "M", "distance_to_the_next_valence_band_eV": 0.0}, "ground_state": {"method": "r²SCAN", "program": "dft", "energy_above_hull_meV_per_atom": 21, "magnetic_order": "none"}, "run_times": {"this_property": ["r²SCAN single point with band energies (18 atoms, 48 k-points, bands at 35 k-points): 16 s on 4 vCPUs (Intel Xeon).", "r²SCAN single point with band energies, 4 runs (18 atoms, 48 k-points): from 10 s (bands at 124 k-points) to 27 s (bands at 320 k-points) on 16 vCPUs, summing to 61 s.", "BoltzTraP2, band interpolation and Boltzmann transport (18 atoms, 8 bands, 333 irreducible k-points): 7 s on 4 vCPUs (AMD EPYC).", "Together these used 18 vCPU-minutes."]}}